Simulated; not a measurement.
{"formula": "BaGa2GeS6", "space_group": "P1", "property": "Bader charges", "method": {"name": "r²SCAN, with Bader's analysis of the density", "program": "our DFT code", "known_error": "In our tests on over 100 crystals, our DFT code's and VASP's mean charges of an element differed by 0.01 e in the median, and by about 0.3 e at most, in perchlorates, where our DFT code's match a calculation with all the electrons."}, "notes": ["Sites are numbered by element in the order of the structure's list, and are given only where an element's atoms differ by 0.05 e or more.", "A Bader charge is not an oxidation state: in a salt it's usually smaller, and in an alloy it also counts how the atoms share the space.", "Our own script averages the atoms' charges, and gives any maximum of the density on a bond between two like atoms of a non-metal or metalloid to those atoms.", "The remaining notes are on the crystal's structure and ground state.", "The gap in r²SCAN is typically 20 to 30% too narrow, by our tests."], "values": {"mean_charges_e": {"Ba": 1.6, "Ga": 1.3, "Ge": 1.42, "S": -0.94}, "charges_of_unlike_sites_e": {"S1": -0.99, "S2": -0.9, "S3": -1.0, "S4": -0.9, "S5": -0.92, "S6": -0.92}, "mean_basin_volumes_Å3": {"Ba": 28.7, "Ga": 12.3, "Ge": 12.7, "S": 28.4}}, "structure": {"cell": {"a": 6.245, "b": 6.287, "c": 6.389, "alpha": 99.55, "beta": 102.36, "gamma": 99.21}, "sites": [["Ba", "1a", 0, 0, 0], ["Ga", "1a", 0.2026, 0.4759, 0.5876], ["Ga", "1a", 0.4652, 0.6126, 0.174], ["Ge", "1a", 0.6181, 0.1887, 0.4479], ["S", "1a", 0.1296, 0.5603, 0.2535], ["S", "1a", 0.2946, 0.1356, 0.5388], ["S", "1a", 0.4277, 0.7439, 0.8619], ["S", "1a", 0.5659, 0.2763, 0.1216], ["S", "1a", 0.748, 0.8777, 0.4159], ["S", "1a", 0.8837, 0.4138, 0.7164]], "relaxed_in": "r²SCAN", "starting_structure": "a calculated one from the Materials Project"}, "ground_state": {"method": "r²SCAN", "program": "our DFT code", "energy_above_hull_meV_per_atom": 0, "magnetic_order": "none"}, "run_times": {"this_property": ["Our DFT code, r²SCAN single point with Bader charges (10 atoms, 180 k-points): 10 s on 16 vCPUs (AMD EPYC)."]}}